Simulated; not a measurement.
{"formula": "Cu2ZnGeSe2S2", "space_group": "Pmn2_1", "property": "electric field gradients and quadrupole couplings", "method": {"name": "r²SCAN", "program": "dft", "known_error": "In our tests on 74 crystals, 83 quadrupole couplings of various elements lay typically 10% from the measured ones, and within 25% four times in five, though small ones can be far off."}, "notes": ["The gradients are for atoms at rest. Vzz is the tensor's principal value of largest size. A coupling is the size of eQVzz/h, for the isotope's tabulated quadrupole moment Q (Stone, IAEA, INDC(NDS)-0833, 2021). A site's number counts its element's sites in the structure's order.", "The remaining notes are on the crystal's structure and ground state.", "r²SCAN puts Cu's and Ag's filled d levels too high, so such a compound's gap is typically 0.6 to 1.1 eV too narrow, and can close."], "caution": "Some of these results are doubtful; see the notes after them.", "values": {"sites": {"Cu": {"Vzz_1e21_V_per_m2": 2.2, "asymmetry": 0.85, "Vzz_axis": "at 70° to its shortest bond (to S)", "isotope": "63Cu", "quadrupole_coupling_size_MHz": 11.7, "highest_NQR_line_MHz": 6.5}, "Zn": {"Vzz_1e21_V_per_m2": -1.23, "asymmetry": 0.25, "isotope": "67Zn", "quadrupole_coupling_size_MHz": 3.64, "highest_NQR_line_MHz": 1.08}, "Ge": {"Vzz_1e21_V_per_m2": 0.88, "asymmetry": 0.81, "isotope": "73Ge", "quadrupole_coupling_size_MHz": 4.15, "highest_NQR_line_MHz": 0.654}, "Se": {"Vzz_1e21_V_per_m2": 27.6, "asymmetry": 0.31}, "S1": {"Vzz_1e21_V_per_m2": 11.6, "asymmetry": 0.37, "isotope": "33S", "quadrupole_coupling_size_MHz": 19.5, "highest_NQR_line_MHz": 9.94}, "S2": {"Vzz_1e21_V_per_m2": 12.6, "asymmetry": 0.2, "isotope": "33S", "quadrupole_coupling_size_MHz": 21.2, "highest_NQR_line_MHz": 10.6}}}, "structure": {"cell": {"a": 7.672, "b": 6.645, "c": 6.308}, "sites": [["Cu", "4b", 0.2489, 0.1895, 0], ["Zn", "2a", 0, 0.354, 0.485], ["Ge", "2a", 0, 0.6616, 0.9888], ["Se", "4b", 0.2479, 0.8385, 0.1195], ["S", "2a", 0, 0.3432, 0.1127], ["S", "2a", 0, 0.6768, 0.6288]], "relaxed_in": "r²SCAN", "starting_structure": "a calculated one from the Materials Project"}, "ground_state": {"method": "r²SCAN", "program": "dft", "energy_above_hull_meV_per_atom": 7, "magnetic_order": "none"}, "notes_on_the_results": {"notes": ["By Löwdin's projections, Cu's d orbitals hold 9.81 electrons, and dxy + dx²−y² − (dxz + dyz)/2 − dz² is 0.00, with z along the axis of Vzz. These counts move charge from anions to cations, so they compare only between sites with like neighbours, and to about 0.03 electron. A positive imbalance makes Vzz more positive, but uneven p orbitals, which aren't counted, often outweigh it.", "Where the asymmetry is near 1, Vzz's sign and axis say little.", "The remaining notes are on the crystal's structure and ground state.", "Learned potentials relaxed some other structures of this formula and put them higher, and DFT didn't calculate them, so one may still be lower."]}, "run_times": {"this_property": ["r²SCAN single point with electric field gradients (16 atoms, 120 k-points): 25 s on 4 vCPUs (AMD EPYC).", "r²SCAN single point (16 atoms, 120 k-points): 34 s on 4 vCPUs (AMD EPYC).", "Together these used 3.9 vCPU-minutes."]}}